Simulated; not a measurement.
{"material": "amorphous Zr₀.₇Zn₀.₃O₁.₂₄N₀.₃₁ on 4H-SiC", "family": "amorphous insulators on GaN and silicon carbide", "design": {"channel": "4H-SiC", "host": "Zr", "guest": "Zn", "share": 0.3, "nitrogen": 0.2}, "what": "one periodic stack of amorphous Zr₀.₇Zn₀.₃O₁.₂₄N₀.₃₁ and 4H-SiC(0001), with two interfaces", "formula": "Zn12Zr28C120H24N14O59Si120", "method": "Quenched from the melt with the learned potential PET-MAD, and partly relaxed in r²SCAN with the channel's inner planes held. The barriers use this stack's line-up, HSE06 edges for the channel, and dielectric-dependent PBE0 edges for the vibrating glass. The channel is two mirrored halves, whose backs are capped with hydrogen and face each other across a gap.", "check_against_measurements": {"summary": "Barriers for holes were compared with 18 photoemission values from three groups, mostly of simple oxides on GaN. A change of insulator within one group's values was 0.63 eV off, against 1.03 eV for predicting no change, but among the metal oxides alone it was hardly better than predicting no change. Barriers for electrons failed the same check (1.6 eV off, no better than no change), and oxynitrides, the interface's own dipole and the other properties are unchecked.", "properties": {"barrier for holes": {"bar": "missed, with an error in a change of 0.63 eV, where 0.5 was allowed and predicting no change gives 1.03", "least_change_taken_as_resolved": "0.65 eV"}}, "failed": {"barrier for electrons": "an error in a change of 1.63 eV, against a bar of 0.50 and 1.60 for predicting no change"}}, "known_limit": "Against 12 measured cases on GaN and SiC, ten of this method's conduction edges were within about 0.8 eV, as often high as low. MgO's was about 3 eV too low, and that of an oxide of Al and Ti 1.5 eV too high. So a change in the barrier for electrons between insulators was no better than predicting none.", "caveats": ["By our own rule, a cell is partly crystallised if its cations' strongest Bragg peak is over half a perfect crystal's. Glassy ones have 0.15 to 0.4 of it, and some lie between.", "The hybrid's gaps of these glasses can miss those of real films by about 2 eV either way. Silica's is 9.9 eV against a measured 8.9 (Afanas'ev and Stesmans, 2000), and MgO's barriers on GaN are 2.3 eV for holes and 0.1 for electrons, against a measured 1.2 and 2.8 (Supardan and colleagues, 2019)."], "quench_ps": 14.1, "partly_crystallised": false, "strongest_bragg_peak_of_the_cations": 0.217, "barriers_ev": {"electrons": -0.028, "holes": 1.041}, "r2scan_gap_at_one_k_point_ev": 2.387, "largest_force_left_ev_angstrom": 0.182, "structure_from_learned_potential": {"lattice_angstrom": [[9.228, 5.328, 0.0], [-9.228, 5.328, 0.0], [0.0, 0.0, 44.616]], "sites_fractional": [["Si", 0.0025, 0.5029, 0.6131], ["Si", 0.1637, 0.8334, 0.6135], ["Si", 0.0013, 0.0016, 0.6147], ["Si", 0.1679, 0.3356, 0.6164], ["Si", 0.3339, 0.6717, 0.6145], ["Si", 0.3369, 0.1704, 0.615], ["Si", 0.4991, 0.5019, 0.6133], ["Si", 0.6695, 0.839, 0.6156], ["Si", 0.4966, 0.0, 0.6138], ["Si", 0.667, 0.3383, 0.6142], ["Si", 0.8336, 0.6695, 0.6133], ["Si", 0.8291, 0.1753, 0.6181], ["C", 0.1678, 0.6695, 0.5994], ["C", 0.3313, 0.0019, 0.6002], ["C", 0.1686, 0.1695, 0.6014], ["C", 0.3321, 0.5019, 0.6007], ["C", 0.5018, 0.8359, 0.6003], ["C", 0.501, 0.3364, 0.6001], ["C", 0.666, 0.6696, 0.6006], ["C", 0.8353, 0.0074, 0.602], ["C", 0.6645, 0.17, 0.6009], ["C", 0.8339, 0.5022, 0.5998], ["C", 0.999, 0.8359, 0.5996], ["C", 0.0006, 0.3336, 0.6014], ["Si", 0.1671, 0.6672, 0.5576], ["Si", 0.3329, 0.0004, 0.5579], ["Si", 0.1668, 0.1673, 0.5584], ["Si", 0.3326, 0.5001, 0.5581], ["Si", 0.5005, 0.8337, 0.5581], ["Si", 0.5001, 0.3335, 0.5577], ["Si", 0.6664, 0.6675, 0.558], ["Si", 0.8337, 0.002, 0.5589], ["Si", 0.6667, 0.1672, 0.5583], ["Si", 0.8332, 0.5001, 0.5577], ["Si", 0.9998, 0.834, 0.5576], ["Si", 0.0, 0.3324, 0.5586], ["C", 0.1667, 0.5, 0.5438], ["C", 0.3333, 0.8333, 0.5438], ["C", 0.1667, 1.0, 0.5438], ["C", 0.3333, 0.3333, 0.5438], ["C", 0.5, 0.6667, 0.5438], ["C", 0.5, 0.1667, 0.5438], ["C", 0.6667, 0.5, 0.5438], ["C", 0.8333, 0.8333, 0.5438], ["C", 0.6667, 1.0, 0.5438], ["C", 0.8333, 0.3333, 0.5438], ["C", 0.0, 0.6667, 0.5438], ["C", 0.0, 0.1667, 0.5438], ["Si", 0.1667, 0.5, 0.5014], ["Si", 0.3333, 0.8333, 0.5014], ["Si", 0.1667, 1.0, 0.5014], ["Si", 0.3333, 0.3333, 0.5014], ["Si", 0.5, 0.6667, 0.5014], ["Si", 0.5, 0.1667, 0.5014], ["Si", 0.6667, 0.5, 0.5014], ["Si", 0.8333, 0.8333, 0.5014], ["Si", 0.6667, 1.0, 0.5014], ["Si", 0.8333, 0.3333, 0.5014], ["Si", 0.0, 0.6667, 0.5014], ["Si", 0.0, 0.1667, 0.5014], ["C", 0.1667, 0.6667, 0.4872], ["C", 0.3333, 0.0, 0.4872], ["C", 0.1667, 0.1667, 0.4872], ["C", 0.3333, 0.5, 0.4872], ["C", 0.5, 0.8333, 0.4872], ["C", 0.5, 0.3333, 0.4872], ["C", 0.6667, 0.6667, 0.4872], ["C", 0.8333, 0.0, 0.4872], ["C", 0.6667, 0.1667, 0.4872], ["C", 0.8333, 0.5, 0.4872], ["C", 0.0, 0.8333, 0.4872], ["C", 0.0, 0.3333, 0.4872], ["Si", 0.1667, 0.6667, 0.4449], ["Si", 0.3333, 0.0, 0.4449], ["Si", 0.1667, 0.1667, 0.4449], ["Si", 0.3333, 0.5, 0.4449], ["Si", 0.5, 0.8333, 0.4449], ["Si", 0.5, 0.3333, 0.4449], ["Si", 0.6667, 0.6667, 0.4449], ["Si", 0.8333, 0.0, 0.4449], ["Si", 0.6667, 0.1667, 0.4449], ["Si", 0.8333, 0.5, 0.4449], ["Si", 0.0, 0.8333, 0.4449], ["Si", 0.0, 0.3333, 0.4449], ["C", 1.0, 0.5, 0.4309], ["C", 0.1667, 0.8333, 0.4309], ["C", 0.0, 0.0, 0.4309], ["C", 0.1667, 0.3333, 0.4309], ["C", 0.3333, 0.6667, 0.4309], ["C", 0.3333, 0.1667, 0.4309], ["C", 0.5, 0.5, 0.4309], ["C", 0.6667, 0.8333, 0.4309], ["C", 0.5, 1.0, 0.4309], ["C", 0.6667, 0.3333, 0.4309], ["C", 0.8333, 0.6667, 0.4309], ["C", 0.8333, 0.1667, 0.4309], ["Si", 1.0, 0.5, 0.3885], ["Si", 0.1667, 0.8333, 0.3885], ["Si", 0.0, 0.0, 0.3885], ["Si", 0.1667, 0.3333, 0.3885], ["Si", 0.3333, 0.6667, 0.3885], ["Si", 0.3333, 0.1667, 0.3885], ["Si", 0.5, 0.5, 0.3885], ["Si", 0.6667, 0.8333, 0.3885], ["Si", 0.5, 1.0, 0.3885], ["Si", 0.6667, 0.3333, 0.3885], ["Si", 0.8333, 0.6667, 0.3885], ["Si", 0.8333, 0.1667, 0.3885], ["C", 0.1667, 0.6667, 0.3743], ["C", 0.3333, 0.0, 0.3743], ["C", 0.1667, 0.1667, 0.3743], ["C", 0.3333, 0.5, 0.3743], ["C", 0.5, 0.8333, 0.3743], ["C", 0.5, 0.3333, 0.3743], ["C", 0.6667, 0.6667, 0.3743], ["C", 0.8333, 0.0, 0.3743], ["C", 0.6667, 0.1667, 0.3743], ["C", 0.8333, 0.5, 0.3743], ["C", 0.0, 0.8333, 0.3743], ["C", 0.0, 0.3333, 0.3743], ["H", 0.1667, 0.6667, 0.3504], ["H", 0.3333, 0.0, 0.3504], ["H", 0.1667, 0.1667, 0.3504], ["H", 0.3333, 0.5, 0.3504], ["H", 0.5, 0.8333, 0.3504], ["H", 0.5, 0.3333, 0.3504], ["H", 0.6667, 0.6667, 0.3504], ["H", 0.8333, 0.0, 0.3504], ["H", 0.6667, 0.1667, 0.3504], ["H", 0.8333, 0.5, 0.3504], ["H", 0.0, 0.8333, 0.3504], ["H", 0.0, 0.3333, 0.3504], ["Si", 0.0045, 0.5029, 0.0025], ["Si", 0.17, 0.8337, 0.0004], ["Si", 0.9964, 0.9978, 0.9984], ["Si", 0.1675, 0.3327, 0.0019], ["Si", 0.3372, 0.6681, 0.0016], ["Si", 0.33, 0.1632, 0.9982], ["Si", 0.4981, 0.5021, 0.9997], ["Si", 0.6682, 0.8339, 0.9978], ["Si", 0.5016, 0.0009, 0.0004], ["Si", 0.6703, 0.3351, 0.9996], ["Si", 0.8332, 0.6651, 0.9997], ["Si", 0.8338, 0.1697, 0.9978], ["C", 0.1707, 0.6692, 0.0147], ["C", 0.3338, 0.001, 0.0141], ["C", 0.165, 0.1637, 0.0136], ["C", 0.3338, 0.5002, 0.0149], ["C", 0.5036, 0.8338, 0.0141], ["C", 0.5002, 0.3335, 0.012], ["C", 0.6666, 0.6673, 0.0131], ["C", 0.8324, 0.0015, 0.0126], ["C", 0.6692, 0.1695, 0.0136], ["C", 0.8345, 0.5003, 0.0143], ["C", 0.0007, 0.833, 0.0131], ["C", 0.9999, 0.3329, 0.0143], ["Si", 0.1677, 0.6676, 0.057], ["Si", 0.3332, 0.0004, 0.0563], ["Si", 0.1661, 0.1654, 0.0562], ["Si", 0.3338, 0.5002, 0.057], ["Si", 0.5013, 0.8335, 0.0564], ["Si", 0.5, 0.3331, 0.0557], ["Si", 0.6665, 0.6672, 0.056], ["Si", 0.8329, 0.0003, 0.0556], ["Si", 0.6675, 0.1674, 0.0561], ["Si", 0.833, 0.4998, 0.0567], ["Si", 0.0002, 0.8336, 0.056], ["Si", 0.9993, 0.3324, 0.0567], ["C", 0.1667, 0.5, 0.0704], ["C", 0.3333, 0.8333, 0.0704], ["C", 0.1667, 1.0, 0.0704], ["C", 0.3333, 0.3333, 0.0704], ["C", 0.5, 0.6667, 0.0704], ["C", 0.5, 0.1667, 0.0704], ["C", 0.6667, 0.5, 0.0704], ["C", 0.8333, 0.8333, 0.0704], ["C", 0.6667, 1.0, 0.0704], ["C", 0.8333, 0.3333, 0.0704], ["C", 0.0, 0.6667, 0.0704], ["C", 0.0, 0.1667, 0.0704], ["Si", 0.1667, 0.5, 0.1129], ["Si", 0.3333, 0.8333, 0.1129], ["Si", 0.1667, 1.0, 0.1129], ["Si", 0.3333, 0.3333, 0.1129], ["Si", 0.5, 0.6667, 0.1129], ["Si", 0.5, 0.1667, 0.1129], ["Si", 0.6667, 0.5, 0.1129], ["Si", 0.8333, 0.8333, 0.1129], ["Si", 0.6667, 1.0, 0.1129], ["Si", 0.8333, 0.3333, 0.1129], ["Si", 0.0, 0.6667, 0.1129], ["Si", 0.0, 0.1667, 0.1129], ["C", 0.1667, 0.6667, 0.127], ["C", 0.3333, 0.0, 0.127], ["C", 0.1667, 0.1667, 0.127], ["C", 0.3333, 0.5, 0.127], ["C", 0.5, 0.8333, 0.127], ["C", 0.5, 0.3333, 0.127], ["C", 0.6667, 0.6667, 0.127], ["C", 0.8333, 0.0, 0.127], ["C", 0.6667, 0.1667, 0.127], ["C", 0.8333, 0.5, 0.127], ["C", 0.0, 0.8333, 0.127], ["C", 0.0, 0.3333, 0.127], ["Si", 0.1667, 0.6667, 0.1693], ["Si", 0.3333, 0.0, 0.1693], ["Si", 0.1667, 0.1667, 0.1693], ["Si", 0.3333, 0.5, 0.1693], ["Si", 0.5, 0.8333, 0.1693], ["Si", 0.5, 0.3333, 0.1693], ["Si", 0.6667, 0.6667, 0.1693], ["Si", 0.8333, 0.0, 0.1693], ["Si", 0.6667, 0.1667, 0.1693], ["Si", 0.8333, 0.5, 0.1693], ["Si", 0.0, 0.8333, 0.1693], ["Si", 0.0, 0.3333, 0.1693], ["C", 1.0, 0.5, 0.1833], ["C", 0.1667, 0.8333, 0.1833], ["C", 0.0, 0.0, 0.1833], ["C", 0.1667, 0.3333, 0.1833], ["C", 0.3333, 0.6667, 0.1833], ["C", 0.3333, 0.1667, 0.1833], ["C", 0.5, 0.5, 0.1833], ["C", 0.6667, 0.8333, 0.1833], ["C", 0.5, 1.0, 0.1833], ["C", 0.6667, 0.3333, 0.1833], ["C", 0.8333, 0.6667, 0.1833], ["C", 0.8333, 0.1667, 0.1833], ["Si", 1.0, 0.5, 0.2257], ["Si", 0.1667, 0.8333, 0.2257], ["Si", 0.0, 0.0, 0.2257], ["Si", 0.1667, 0.3333, 0.2257], ["Si", 0.3333, 0.6667, 0.2257], ["Si", 0.3333, 0.1667, 0.2257], ["Si", 0.5, 0.5, 0.2257], ["Si", 0.6667, 0.8333, 0.2257], ["Si", 0.5, 1.0, 0.2257], ["Si", 0.6667, 0.3333, 0.2257], ["Si", 0.8333, 0.6667, 0.2257], ["Si", 0.8333, 0.1667, 0.2257], ["C", 0.1667, 0.6667, 0.2399], ["C", 0.3333, 0.0, 0.2399], ["C", 0.1667, 0.1667, 0.2399], ["C", 0.3333, 0.5, 0.2399], ["C", 0.5, 0.8333, 0.2399], ["C", 0.5, 0.3333, 0.2399], ["C", 0.6667, 0.6667, 0.2399], ["C", 0.8333, 0.0, 0.2399], ["C", 0.6667, 0.1667, 0.2399], ["C", 0.8333, 0.5, 0.2399], ["C", 0.0, 0.8333, 0.2399], ["C", 0.0, 0.3333, 0.2399], ["H", 0.1667, 0.6667, 0.2639], ["H", 0.3333, 0.0, 0.2639], ["H", 0.1667, 0.1667, 0.2639], ["H", 0.3333, 0.5, 0.2639], ["H", 0.5, 0.8333, 0.2639], ["H", 0.5, 0.3333, 0.2639], ["H", 0.6667, 0.6667, 0.2639], ["H", 0.8333, 0.0, 0.2639], ["H", 0.6667, 0.1667, 0.2639], ["H", 0.8333, 0.5, 0.2639], ["H", 0.0, 0.8333, 0.2639], ["H", 0.0, 0.3333, 0.2639], ["Zn", 0.2758, 0.1774, 0.8151], ["O", 0.8356, 0.6719, 0.6497], ["O", 0.0434, 0.2658, 0.8272], ["O", 0.1528, 0.8256, 0.6499], ["O", 0.0625, 0.3675, 0.9173], ["Zn", 0.0465, 0.2912, 0.7215], ["Zr", 0.9423, 0.9406, 0.8699], ["O", 0.011, 0.5119, 0.9656], ["O", 0.7396, 0.6624, 0.7969], ["O", 0.4093, 0.2232, 0.8466], ["O", 0.6816, 0.3475, 0.9611], ["O", 0.094, 0.0115, 0.8343], ["Zr", 0.5021, 0.4155, 0.8715], ["O", 0.7505, 0.4698, 0.7647], ["O", 0.7545, 0.5287, 0.7016], ["Zr", 0.3731, 0.8399, 0.9342], ["Zr", 0.3298, 0.6382, 0.8369], ["O", 0.9411, 0.9227, 0.7717], ["O", 0.3672, 0.3907, 0.9094], ["O", 0.0372, 0.1321, 0.89], ["O", 0.6749, 0.8321, 0.9602], ["O", 0.0401, 0.6438, 0.6979], ["Zr", 0.4898, 0.328, 0.9395], ["Zr", 0.8543, 0.9882, 0.7418], ["N", 0.8078, 0.9835, 0.8333], ["Zr", 0.9519, 0.7601, 0.6866], ["O", 0.4176, 0.948, 0.7067], ["O", 0.6517, 0.2528, 0.7098], ["O", 0.5153, 0.2442, 0.9001], ["N", 0.3323, 0.6744, 0.653], ["O", 0.3173, 0.6527, 0.7113], ["Zn", 0.0018, 0.1657, 0.9422], ["Zr", 0.7976, 0.1714, 0.821], ["Zr", 0.2636, 0.7898, 0.685], ["O", 0.2081, 0.4275, 0.7448], ["Zr", 0.1318, 0.8516, 0.8172], ["O", 0.1505, 0.9302, 0.7006], ["Zr", 0.8522, 0.5602, 0.8081], ["O", 0.6632, 0.5548, 0.9036], ["N", 0.0171, 0.1128, 0.7088], ["Zn", 0.6958, 0.8139, 0.806], ["N", 0.9808, 0.833, 0.9057], ["Zn", 0.8907, 0.0784, 0.6732], ["N", 0.2848, 0.8288, 0.8443], ["O", 0.9278, 0.3727, 0.721], ["Zn", 0.8186, 0.5798, 0.8768], ["O", 0.8268, 0.6595, 0.9632], ["O", 0.0328, 0.699, 0.7878], ["Zn", 0.3243, 0.3201, 0.7494], ["Zn", 0.9794, 0.0524, 0.8039], ["Zn", 0.669, 0.0236, 0.9401], ["N", 0.4975, 0.9891, 0.9632], ["Zr", 0.694, 0.6263, 0.7515], ["O", 0.5277, 0.5794, 0.704], ["Zr", 0.5557, 0.4004, 0.6846], ["O", 0.839, 0.2563, 0.8646], ["O", 0.9081, 0.3944, 0.7991], ["N", 0.8387, 0.1857, 0.9582], ["O", 0.3487, 0.1835, 0.6519], ["N", 0.9897, 0.9885, 0.9592], ["Zn", 0.653, 0.7748, 0.69], ["O", 0.3372, 0.6627, 0.9642], ["Zr", 0.4561, 0.9549, 0.8019], ["Zr", 0.784, 0.759, 0.9295], ["Zr", 0.768, 0.2942, 0.7551], ["O", 0.686, 0.8555, 0.6518], ["Zr", 0.8652, 0.4224, 0.683], ["O", 0.201, 0.2399, 0.7844], ["Zr", 0.1874, 0.1144, 0.6849], ["O", 0.4821, 0.4981, 0.9623], ["O", 0.1804, 0.8332, 0.9626], ["O", 0.7463, 0.8516, 0.892], ["Zr", 0.3349, 0.5253, 0.6782], ["O", 0.4861, 0.5054, 0.7615], ["N", 0.6291, 0.1605, 0.7887], ["O", 0.5204, 0.8106, 0.8248], ["O", 0.183, 0.3397, 0.6541], ["O", 0.5833, 0.0821, 0.8422], ["N", 0.8933, 0.1799, 0.7675], ["O", 0.6677, 0.3518, 0.6519], ["O", 0.4164, 0.5221, 0.8529], ["Zr", 0.8797, 0.387, 0.9363], ["O", 0.0013, 0.4997, 0.6492], ["Zr", 0.3986, 0.6504, 0.7532], ["O", 0.4804, 0.9893, 0.6501], ["Zr", 0.0901, 0.3595, 0.7854], ["O", 0.1316, 0.5315, 0.8583], ["N", 0.8105, 0.189, 0.6568], ["Zr", 0.2788, 0.4912, 0.9331], ["O", 0.3933, 0.82, 0.7684], ["O", 0.2764, 0.6489, 0.9074], ["N", 0.5462, 0.9614, 0.9018], ["O", 0.6814, 0.444, 0.8427], ["O", 0.2724, 0.5619, 0.7959], ["Zn", 0.6408, 0.9197, 0.8666], ["Zr", 0.1195, 0.7044, 0.8801], ["O", 0.2665, 0.9112, 0.9039], ["Zr", 0.0355, 0.3159, 0.8718], ["N", 0.9688, 0.705, 0.8479], ["Zr", 0.6078, 0.0687, 0.6867], ["O", 0.3615, 0.2857, 0.7083], ["O", 0.6977, 0.9676, 0.7082], ["O", 0.6349, 0.7888, 0.7595], ["O", 0.3128, 0.0234, 0.7976], ["N", 0.3242, 0.1592, 0.959], ["O", 0.4923, 0.4947, 0.6508], ["Zn", 0.5769, 0.2595, 0.8202], ["O", 0.0109, 0.9992, 0.6522], ["Zr", 0.4499, 0.0485, 0.8774], ["Zr", 0.1424, 0.9668, 0.9366], ["O", 0.1709, 0.337, 0.9652], ["O", 0.822, 0.7915, 0.7168], ["O", 0.9371, 0.5268, 0.9019]]}, "structure_after_r2scan": {"lattice_angstrom": [[9.228, 5.328, 0.0], [-9.228, 5.328, 0.0], [0.0, 0.0, 44.616]], "sites_fractional": [["Si", 0.998, 0.4997, 0.6133], ["Si", 0.1629, 0.8301, 0.6139], ["Si", 0.0028, 0.9986, 0.6145], ["Si", 0.1654, 0.3336, 0.6151], ["Si", 0.3318, 0.67, 0.6143], ["Si", 0.3363, 0.1699, 0.6141], ["Si", 0.498, 0.5003, 0.6126], ["Si", 0.6644, 0.8367, 0.6158], ["Si", 0.496, 0.9991, 0.6143], ["Si", 0.6664, 0.3347, 0.6144], ["Si", 0.8295, 0.6662, 0.6134], ["Si", 0.8303, 0.1714, 0.6176], ["C", 0.1649, 0.6663, 0.5997], ["C", 0.33, 0.9998, 0.6005], ["C", 0.1675, 0.168, 0.6009], ["C", 0.3311, 0.5006, 0.6004], ["C", 0.4993, 0.8347, 0.6001], ["C", 0.5012, 0.3352, 0.5998], ["C", 0.6641, 0.6691, 0.6005], ["C", 0.8347, 0.0033, 0.6024], ["C", 0.6648, 0.1675, 0.6011], ["C", 0.8313, 0.5003, 0.5998], ["C", 0.9977, 0.832, 0.5999], ["C", 0.9988, 0.3324, 0.6009], ["Si", 0.1665, 0.6666, 0.5577], ["Si", 0.3326, 0.9998, 0.558], ["Si", 0.1666, 0.1669, 0.5581], ["Si", 0.3325, 0.5001, 0.5579], ["Si", 0.5, 0.8334, 0.558], ["Si", 0.5005, 0.3334, 0.5576], ["Si", 0.6661, 0.6675, 0.558], ["Si", 0.8336, 0.0011, 0.5589], ["Si", 0.6668, 0.1669, 0.5584], ["Si", 0.8328, 0.4998, 0.5577], ["Si", 0.9996, 0.833, 0.5577], ["Si", 0.9996, 0.3324, 0.5583], ["C", 0.1667, 0.5, 0.5438], ["C", 0.3333, 0.8333, 0.5438], ["C", 0.1667, 1.0, 0.5438], ["C", 0.3333, 0.3333, 0.5438], ["C", 0.5, 0.6667, 0.5438], ["C", 0.5, 0.1667, 0.5438], ["C", 0.6667, 0.5, 0.5438], ["C", 0.8333, 0.8333, 0.5438], ["C", 0.6667, 1.0, 0.5438], ["C", 0.8333, 0.3333, 0.5438], ["C", 0.0, 0.6667, 0.5438], ["C", 0.0, 0.1667, 0.5438], ["Si", 0.1667, 0.5, 0.5014], ["Si", 0.3333, 0.8333, 0.5014], ["Si", 0.1667, 1.0, 0.5014], ["Si", 0.3333, 0.3333, 0.5014], ["Si", 0.5, 0.6667, 0.5014], ["Si", 0.5, 0.1667, 0.5014], ["Si", 0.6667, 0.5, 0.5014], ["Si", 0.8333, 0.8333, 0.5014], ["Si", 0.6667, 1.0, 0.5014], ["Si", 0.8333, 0.3333, 0.5014], ["Si", 0.0, 0.6667, 0.5014], ["Si", 0.0, 0.1667, 0.5014], ["C", 0.1667, 0.6667, 0.4872], ["C", 0.3333, 0.0, 0.4872], ["C", 0.1667, 0.1667, 0.4872], ["C", 0.3333, 0.5, 0.4872], ["C", 0.5, 0.8333, 0.4872], ["C", 0.5, 0.3333, 0.4872], ["C", 0.6667, 0.6667, 0.4872], ["C", 0.8333, 0.0, 0.4872], ["C", 0.6667, 0.1667, 0.4872], ["C", 0.8333, 0.5, 0.4872], ["C", 0.0, 0.8333, 0.4872], ["C", 0.0, 0.3333, 0.4872], ["Si", 0.1667, 0.6667, 0.4449], ["Si", 0.3333, 0.0, 0.4449], ["Si", 0.1667, 0.1667, 0.4449], ["Si", 0.3333, 0.5, 0.4449], ["Si", 0.5, 0.8333, 0.4449], ["Si", 0.5, 0.3333, 0.4449], ["Si", 0.6667, 0.6667, 0.4449], ["Si", 0.8333, 0.0, 0.4449], ["Si", 0.6667, 0.1667, 0.4449], ["Si", 0.8333, 0.5, 0.4449], ["Si", 0.0, 0.8333, 0.4449], ["Si", 0.0, 0.3333, 0.4449], ["C", 1.0, 0.5, 0.4309], ["C", 0.1667, 0.8333, 0.4309], ["C", 0.0, 0.0, 0.4309], ["C", 0.1667, 0.3333, 0.4309], ["C", 0.3333, 0.6667, 0.4309], ["C", 0.3333, 0.1667, 0.4309], ["C", 0.5, 0.5, 0.4309], ["C", 0.6667, 0.8333, 0.4309], ["C", 0.5, 1.0, 0.4309], ["C", 0.6667, 0.3333, 0.4309], ["C", 0.8333, 0.6667, 0.4309], ["C", 0.8333, 0.1667, 0.4309], ["Si", 1.0, 0.5, 0.3885], ["Si", 0.1667, 0.8333, 0.3885], ["Si", 0.0, 0.0, 0.3885], ["Si", 0.1667, 0.3333, 0.3885], ["Si", 0.3333, 0.6667, 0.3885], ["Si", 0.3333, 0.1667, 0.3885], ["Si", 0.5, 0.5, 0.3885], ["Si", 0.6667, 0.8333, 0.3885], ["Si", 0.5, 1.0, 0.3885], ["Si", 0.6667, 0.3333, 0.3885], ["Si", 0.8333, 0.6667, 0.3885], ["Si", 0.8333, 0.1667, 0.3885], ["C", 0.1667, 0.6667, 0.3743], ["C", 0.3333, 0.0, 0.3743], ["C", 0.1667, 0.1667, 0.3743], ["C", 0.3333, 0.5, 0.3743], ["C", 0.5, 0.8333, 0.3743], ["C", 0.5, 0.3333, 0.3743], ["C", 0.6667, 0.6667, 0.3743], ["C", 0.8333, 0.0, 0.3743], ["C", 0.6667, 0.1667, 0.3743], ["C", 0.8333, 0.5, 0.3743], ["C", 0.0, 0.8333, 0.3743], ["C", 0.0, 0.3333, 0.3743], ["H", 0.1667, 0.6667, 0.3504], ["H", 0.3333, 0.0, 0.3504], ["H", 0.1667, 0.1667, 0.3504], ["H", 0.3333, 0.5, 0.3504], ["H", 0.5, 0.8333, 0.3504], ["H", 0.5, 0.3333, 0.3504], ["H", 0.6667, 0.6667, 0.3504], ["H", 0.8333, 0.0, 0.3504], ["H", 0.6667, 0.1667, 0.3504], ["H", 0.8333, 0.5, 0.3504], ["H", 0.0, 0.8333, 0.3504], ["H", 0.0, 0.3333, 0.3504], ["Si", 0.0041, 0.501, 0.0019], ["Si", 0.1697, 0.8337, 0.9989], ["Si", 0.9971, 0.9941, 0.9979], ["Si", 0.1686, 0.3322, 0.0029], ["Si", 0.3365, 0.6654, 0.0021], ["Si", 0.3297, 0.1609, 0.9977], ["Si", 0.4985, 0.5, 0.9997], ["Si", 0.6679, 0.8318, 0.9983], ["Si", 0.5003, 0.9986, 0.0005], ["Si", 0.6721, 0.3331, 0.9994], ["Si", 0.8318, 0.6623, 0.9997], ["Si", 0.8338, 0.1671, 0.9985], ["C", 0.1698, 0.6684, 0.0141], ["C", 0.3329, 0.9992, 0.0139], ["C", 0.1648, 0.1616, 0.0135], ["C", 0.335, 0.499, 0.0154], ["C", 0.5032, 0.8321, 0.0144], ["C", 0.5011, 0.3318, 0.0117], ["C", 0.6662, 0.6652, 0.0134], ["C", 0.8335, 0.9993, 0.0126], ["C", 0.6686, 0.1672, 0.0137], ["C", 0.8351, 0.4988, 0.0142], ["C", 0.0004, 0.8303, 0.0127], ["C", 0.0003, 0.332, 0.0146], ["Si", 0.1673, 0.6677, 0.0566], ["Si", 0.3328, 1.0, 0.0561], ["Si", 0.1659, 0.1646, 0.0561], ["Si", 0.3342, 0.5002, 0.0572], ["Si", 0.5012, 0.8332, 0.0564], ["Si", 0.5001, 0.3325, 0.0556], ["Si", 0.6662, 0.6666, 0.056], ["Si", 0.8333, 0.9999, 0.0556], ["Si", 0.6673, 0.1669, 0.0561], ["Si", 0.8332, 0.4995, 0.0565], ["Si", 0.0003, 0.8332, 0.0557], ["Si", 0.9991, 0.3324, 0.0567], ["C", 0.1667, 0.5, 0.0704], ["C", 0.3333, 0.8333, 0.0704], ["C", 0.1667, 1.0, 0.0704], ["C", 0.3333, 0.3333, 0.0704], ["C", 0.5, 0.6667, 0.0704], ["C", 0.5, 0.1667, 0.0704], ["C", 0.6667, 0.5, 0.0704], ["C", 0.8333, 0.8333, 0.0704], ["C", 0.6667, 1.0, 0.0704], ["C", 0.8333, 0.3333, 0.0704], ["C", 0.0, 0.6667, 0.0704], ["C", 0.0, 0.1667, 0.0704], ["Si", 0.1667, 0.5, 0.1129], ["Si", 0.3333, 0.8333, 0.1129], ["Si", 0.1667, 1.0, 0.1129], ["Si", 0.3333, 0.3333, 0.1129], ["Si", 0.5, 0.6667, 0.1129], ["Si", 0.5, 0.1667, 0.1129], ["Si", 0.6667, 0.5, 0.1129], ["Si", 0.8333, 0.8333, 0.1129], ["Si", 0.6667, 1.0, 0.1129], ["Si", 0.8333, 0.3333, 0.1129], ["Si", 0.0, 0.6667, 0.1129], ["Si", 0.0, 0.1667, 0.1129], ["C", 0.1667, 0.6667, 0.127], ["C", 0.3333, 0.0, 0.127], ["C", 0.1667, 0.1667, 0.127], ["C", 0.3333, 0.5, 0.127], ["C", 0.5, 0.8333, 0.127], ["C", 0.5, 0.3333, 0.127], ["C", 0.6667, 0.6667, 0.127], ["C", 0.8333, 0.0, 0.127], ["C", 0.6667, 0.1667, 0.127], ["C", 0.8333, 0.5, 0.127], ["C", 0.0, 0.8333, 0.127], ["C", 0.0, 0.3333, 0.127], ["Si", 0.1667, 0.6667, 0.1693], ["Si", 0.3333, 0.0, 0.1693], ["Si", 0.1667, 0.1667, 0.1693], ["Si", 0.3333, 0.5, 0.1693], ["Si", 0.5, 0.8333, 0.1693], ["Si", 0.5, 0.3333, 0.1693], ["Si", 0.6667, 0.6667, 0.1693], ["Si", 0.8333, 0.0, 0.1693], ["Si", 0.6667, 0.1667, 0.1693], ["Si", 0.8333, 0.5, 0.1693], ["Si", 0.0, 0.8333, 0.1693], ["Si", 0.0, 0.3333, 0.1693], ["C", 1.0, 0.5, 0.1833], ["C", 0.1667, 0.8333, 0.1833], ["C", 0.0, 0.0, 0.1833], ["C", 0.1667, 0.3333, 0.1833], ["C", 0.3333, 0.6667, 0.1833], ["C", 0.3333, 0.1667, 0.1833], ["C", 0.5, 0.5, 0.1833], ["C", 0.6667, 0.8333, 0.1833], ["C", 0.5, 1.0, 0.1833], ["C", 0.6667, 0.3333, 0.1833], ["C", 0.8333, 0.6667, 0.1833], ["C", 0.8333, 0.1667, 0.1833], ["Si", 1.0, 0.5, 0.2257], ["Si", 0.1667, 0.8333, 0.2257], ["Si", 0.0, 0.0, 0.2257], ["Si", 0.1667, 0.3333, 0.2257], ["Si", 0.3333, 0.6667, 0.2257], ["Si", 0.3333, 0.1667, 0.2257], ["Si", 0.5, 0.5, 0.2257], ["Si", 0.6667, 0.8333, 0.2257], ["Si", 0.5, 1.0, 0.2257], ["Si", 0.6667, 0.3333, 0.2257], ["Si", 0.8333, 0.6667, 0.2257], ["Si", 0.8333, 0.1667, 0.2257], ["C", 0.1667, 0.6667, 0.2399], ["C", 0.3333, 0.0, 0.2399], ["C", 0.1667, 0.1667, 0.2399], ["C", 0.3333, 0.5, 0.2399], ["C", 0.5, 0.8333, 0.2399], ["C", 0.5, 0.3333, 0.2399], ["C", 0.6667, 0.6667, 0.2399], ["C", 0.8333, 0.0, 0.2399], ["C", 0.6667, 0.1667, 0.2399], ["C", 0.8333, 0.5, 0.2399], ["C", 0.0, 0.8333, 0.2399], ["C", 0.0, 0.3333, 0.2399], ["H", 0.1667, 0.6667, 0.2639], ["H", 0.3333, 0.0, 0.2639], ["H", 0.1667, 0.1667, 0.2639], ["H", 0.3333, 0.5, 0.2639], ["H", 0.5, 0.8333, 0.2639], ["H", 0.5, 0.3333, 0.2639], ["H", 0.6667, 0.6667, 0.2639], ["H", 0.8333, 0.0, 0.2639], ["H", 0.6667, 0.1667, 0.2639], ["H", 0.8333, 0.5, 0.2639], ["H", 0.0, 0.8333, 0.2639], ["H", 0.0, 0.3333, 0.2639], ["Zn", 0.3088, 0.15, 0.8143], ["O", 0.8219, 0.6644, 0.6501], ["O", 0.0864, 0.2459, 0.8281], ["O", 0.1516, 0.8196, 0.6506], ["O", 0.0788, 0.3432, 0.9169], ["Zn", 0.0633, 0.2709, 0.725], ["Zr", 0.9635, 0.9035, 0.8658], ["O", 0.0079, 0.5033, 0.9649], ["O", 0.7699, 0.6329, 0.7975], ["O", 0.441, 0.1929, 0.8461], ["O", 0.6863, 0.3427, 0.961], ["O", 0.1259, 0.9866, 0.8322], ["Zr", 0.5372, 0.392, 0.8706], ["O", 0.7802, 0.4377, 0.7666], ["O", 0.7399, 0.4848, 0.7042], ["Zr", 0.3613, 0.8317, 0.9372], ["Zr", 0.361, 0.6031, 0.8352], ["O", 0.9671, 0.8852, 0.7665], ["O", 0.3769, 0.382, 0.9086], ["O", 0.0994, 0.0902, 0.8902], ["O", 0.6751, 0.8304, 0.9609], ["O", 0.0388, 0.6231, 0.6987], ["Zr", 0.4936, 0.3198, 0.9395], ["Zr", 0.8778, 0.9626, 0.7396], ["N", 0.8499, 0.9577, 0.8278], ["Zr", 0.9641, 0.7416, 0.684], ["O", 0.4364, 0.9241, 0.7071], ["O", 0.6894, 0.2064, 0.7126], ["O", 0.5193, 0.2241, 0.9014], ["N", 0.3276, 0.6712, 0.653], ["O", 0.3088, 0.6281, 0.7118], ["Zn", 0.0079, 0.1663, 0.9454], ["Zr", 0.8388, 0.1438, 0.8238], ["Zr", 0.2675, 0.7765, 0.6874], ["O", 0.2402, 0.4022, 0.745], ["Zr", 0.1626, 0.8237, 0.817], ["O", 0.1631, 0.9056, 0.7023], ["Zr", 0.8767, 0.5284, 0.8097], ["O", 0.6751, 0.5385, 0.9033], ["N", 0.0419, 0.1014, 0.7075], ["Zn", 0.7196, 0.7838, 0.8046], ["N", 0.9751, 0.8048, 0.9075], ["Zn", 0.952, 0.1249, 0.6716], ["N", 0.3101, 0.793, 0.8437], ["O", 0.96, 0.3707, 0.7217], ["Zn", 0.8633, 0.6051, 0.885], ["O", 0.8186, 0.6525, 0.9634], ["O", 0.0622, 0.6629, 0.7899], ["Zn", 0.3496, 0.2907, 0.7494], ["Zn", 0.0162, 0.0197, 0.7985], ["Zn", 0.6681, 0.0133, 0.9413], ["N", 0.4978, 0.9886, 0.9632], ["Zr", 0.7304, 0.5994, 0.7517], ["O", 0.5194, 0.5698, 0.7032], ["Zr", 0.5512, 0.3922, 0.6822], ["O", 0.8868, 0.1984, 0.8687], ["O", 0.9441, 0.3657, 0.8024], ["N", 0.8399, 0.1799, 0.959], ["O", 0.3525, 0.1872, 0.651], ["N", 0.9922, 0.9823, 0.9583], ["Zn", 0.6745, 0.7551, 0.6874], ["O", 0.3371, 0.6574, 0.965], ["Zr", 0.4915, 0.9263, 0.8023], ["Zr", 0.79, 0.7618, 0.9303], ["Zr", 0.7928, 0.2599, 0.7546], ["O", 0.661, 0.8482, 0.6524], ["Zr", 0.8636, 0.3906, 0.6847], ["O", 0.2246, 0.2039, 0.7838], ["Zr", 0.2041, 0.0886, 0.6851], ["O", 0.4818, 0.4933, 0.9622], ["O", 0.1816, 0.8395, 0.9612], ["O", 0.7683, 0.8475, 0.8888], ["Zr", 0.3291, 0.5183, 0.6765], ["O", 0.5204, 0.4762, 0.7581], ["N", 0.667, 0.1295, 0.7911], ["O", 0.5538, 0.7822, 0.8289], ["O", 0.1731, 0.3357, 0.6529], ["O", 0.6147, 0.0534, 0.8456], ["N", 0.9308, 0.1604, 0.7655], ["O", 0.6665, 0.3416, 0.6521], ["O", 0.4325, 0.4732, 0.8497], ["Zr", 0.8817, 0.3722, 0.9358], ["O", 0.9858, 0.4941, 0.6494], ["Zr", 0.4293, 0.6214, 0.7492], ["O", 0.4867, 0.9937, 0.6505], ["Zr", 0.1219, 0.3366, 0.7864], ["O", 0.1701, 0.4977, 0.8599], ["N", 0.8228, 0.1838, 0.657], ["Zr", 0.2955, 0.4829, 0.9343], ["O", 0.4395, 0.7936, 0.7689], ["O", 0.2932, 0.6418, 0.9091], ["N", 0.547, 0.9428, 0.9045], ["O", 0.7108, 0.4136, 0.8432], ["O", 0.3091, 0.5368, 0.7941], ["Zn", 0.6393, 0.8962, 0.8699], ["Zr", 0.1534, 0.6668, 0.8781], ["O", 0.2662, 0.8929, 0.9017], ["Zr", 0.0902, 0.2778, 0.8737], ["N", 0.9951, 0.6967, 0.8496], ["Zr", 0.6247, 0.0272, 0.6853], ["O", 0.3804, 0.2529, 0.7084], ["O", 0.7145, 0.9355, 0.71], ["O", 0.6655, 0.756, 0.7599], ["O", 0.3466, 0.9924, 0.7973], ["N", 0.3241, 0.1562, 0.9586], ["O", 0.4892, 0.4929, 0.65], ["Zn", 0.6131, 0.2292, 0.8213], ["O", 0.0226, 0.9979, 0.6517], ["Zr", 0.4586, 0.0262, 0.8776], ["Zr", 0.142, 0.9783, 0.9302], ["O", 0.1758, 0.3371, 0.9665], ["O", 0.8337, 0.7621, 0.7143], ["O", 0.96, 0.5051, 0.9003]]}, "definitions": "The barrier for holes is the channel's valence edge less the insulator's, and that for electrons is the insulator's conduction edge less the channel's. By our own rule, the glass's valence edge passes over one filled level for every 20 anions, which in oxides usually puts it 0.2 to 0.7 eV under the highest, and with nitrogen can put it further. Its conduction edge passes over up to as many empty levels that are spread over fewer than ten atoms.", "run_times": ["r²SCAN and HSE06 on the channel's crystal (8 atoms): 8 s on 16 vCPUs (Intel Xeon).", "melt, quench and vibrations of the glass with PET-MAD, 6 runs (109 atoms): 2,217 to 3,262 s each on 4 vCPUs (AMD EPYC).", "r²SCAN relaxation of the glass in the DFT code, 6 runs (109 atoms): 235 to 1,387 s each on 16 vCPUs (AMD EPYC, Intel Xeon).", "levels of the glass in the DFT code, once with HSE06 and twice with dielectric-dependent PBE0, 6 runs (109 atoms): 264 to 502 s each on 16 vCPUs (AMD EPYC, Intel Xeon).", "melt and quench of the insulator on the channel with PET-MAD, 10 runs (281 atoms): 1,092 to 2,116 s each on 16 vCPUs (AMD EPYC, Intel Xeon).", "r²SCAN relaxation of the stack in the DFT code, 10 runs (377 atoms): 192 to 466 s each on 16 vCPUs (AMD EPYC, Intel Xeon)."]}